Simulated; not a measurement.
{"formula": "Sr3P2", "space_group": "P-3m1", "property": "band gap", "method": {"name": "HSE06, without phonons or spin–orbit coupling, but for the values that name the coupling", "program": "dft", "known_error": "In our tests on 150 semiconductors to which it gave 1 to 4 eV, HSE06 missed the measured gap by 0.3 eV on average, and was up to about 1 eV too narrow in ionic ones."}, "caution": "The crystal's structure or ground state is in some doubt; see the notes after the results.", "values": {"band_gap_eV": 1.36, "gap_type": "indirect", "valence_top_at": "Γ", "conduction_bottom_at": "K", "least_direct_gap_eV": 1.82, "least_direct_gap_at": "Γ", "band_gap_with_spin_orbit_eV": 1.36}, "structure": {"cell": {"a": 5.093, "c": 6.757}, "sites": [["Sr", "1a", 0, 0, 0], ["Sr", "2d", "1/3", "2/3", 0.3177], ["P", "2d", "1/3", "2/3", 0.7804]], "relaxed_in": "r²SCAN+rVV10", "starting_structure": "a calculated one from the Alexandria database"}, "ground_state": {"method": "r²SCAN+rVV10", "program": "dft", "energy_above_hull_meV_per_atom": 12, "band_gap_eV": 1.0, "magnetic_order": "none"}, "notes_on_the_results": {"notes": ["Spin–orbit coupling doesn't change the gap in r²SCAN on this structure, and so is taken not to change HSE06's.", "The remaining notes are on the crystal's structure and ground state.", "The crystal lies 12 meV per atom above another structure of this formula, one from the Materials Project in space group I-42d."]}, "run_times": {"this_property": ["HSE06 single point (5 atoms, 108 k-points): 7 s on 16 vCPUs (AMD EPYC).", "r²SCAN single point, 2 runs (5 atoms): 7 s (72 k-points) and 7 s (288 k-points) on 4 vCPUs (AMD EPYC).", "r²SCAN single point with band energies, 3 runs (5 atoms, 72 k-points): from 6 s (bands at 17 k-points) to 10 s (bands at 61 k-points) on 4 vCPUs (AMD EPYC), summing to 22 s.", "r²SCAN+SOC single point with band energies (5 atoms, 72 k-points, with a search for the band edges over many further k-points): 6 s on 16 vCPUs (AMD EPYC).", "Together these used 5.9 vCPU-minutes.", "Of these, the runs added for a study of the band edges with spin–orbit coupling (methods run: r²SCAN, r²SCAN+SOC) used 4.0 vCPU-minutes.", "A calculation may also rest on runs that weren't added for it."]}}